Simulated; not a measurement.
{"formula": "Mg2GaSbN4", "space_group": "Pmn2_1", "property": "point defect", "of": {"defect": "N vacancy", "site": ["N", "2a", 0, 0.3436, 0.1298]}, "method": {"name": "r²SCAN supercell at one k-point, searched from several starting structures in PBEsol, corrected for its size, and set against HSE06's band edges", "program": "VASP 6.6.1, with our DFT code for the band edges and the permittivity, and pydefect 0.10.1 for the correction", "known_error": "Seven anion vacancies' levels were 0.6 eV from measured ones on average; formation energies were 0.5 eV off for Schottky and Frenkel pairs, nearly all in halides, and a like calculation of neutral oxygen vacancies was 0.8 eV off."}, "notes": ["The remaining notes are on the crystal's structure and ground state.", "The gap in r²SCAN is typically 20 to 30% too narrow, by our tests."], "caution": "Some of these results are doubtful; see the notes after them.", "structure": {"cell": {"a": 6.55, "b": 5.872, "c": 5.34}, "sites": [["Mg", "4b", 0.2497, 0.1658, 0], ["Ga", "2a", 0, 0.3377, 0.4949], ["Sb", "2a", 0, 0.6579, 0.9945], ["N", "2a", 0, 0.3436, 0.1298], ["N", "2a", 0, 0.6499, 0.6212], ["N", "4b", 0.2482, 0.1757, 0.6063]], "relaxed_in": "r²SCAN", "starting_structure": "a calculated one from the Alexandria database"}, "values": {"host_band_gap_eV": 2.64, "stable_charges": [2, 1, 0], "further_charges_may_be_stable": true, "transition_levels": [{"charges": "+2/+1", "above_valence_band_eV": 0.16, "below_conduction_band_eV": 2.48}, {"charges": "+1/0", "above_valence_band_eV": null, "below_conduction_band_eV": null}], "formation_energy_with_fermi_level_at_valence_band_top_eV": {"+2": -0.52, "+1": -0.35, "0": null}, "formation_energy_with_fermi_level_in_mid_gap_eV": 0.97, "growth_for_these_energies": {"chemical_potentials_from_elements_at_0_K_eV": {"N": -0.07}, "in_equilibrium_with": ["elemental Sb", "solid Mg₂SbN₃ from the Materials Project", "solid Mg₃N₂ from the Materials Project"]}, "unpaired_electrons": {"+2": 1, "+1": 0, "0": 1}, "capture_of_a_carrier": {"charge_before": 2, "captures": "electron", "zero_phonon_line_eV": 2.48, "relaxation_energy_eV": 0.64, "mean_phonon_energy_meV": 49, "huang_rhys_factor": 13.2, "classical_barrier_to_nonradiative_capture_eV": 1.3, "emission_peak_if_radiative_eV": 1.83, "emission_width_at_300_K_eV": 0.49}}, "ground_state": {"method": "r²SCAN", "program": "our DFT code", "energy_above_hull_meV_per_atom": 0, "magnetic_order": "none"}, "notes_on_the_results": {"notes": ["Charges from +3 to +1 were calculated, in a supercell of 64 atoms whose images lie 10.3 Å apart. There, at one mean-value k-point, away from Γ, VASP relaxed eight defect structures with PBEsol, and then, with r²SCAN, the best at each charge that the defect held. A relaxation stops, often at its first step in the second functional, once it is predicted to gain under 4 meV more in the first or 8 meV in the second, and that gain is counted. One that runs out of steps may have up to 50 meV left. The size correction (after Kumagai and Oba) uses a static permittivity of 7.9 to 9.8 by axis. Of three sites it is on the one that is lowest at a charge of +3, by 0.15 and 0.28 eV in PBEsol. Its other charges were started only there, and on another site its levels may differ.", "Aligned by the mean electrostatic potential, HSE06's valence-band top lies 0.58 eV below r²SCAN's, and its conduction-band bottom 0.20 eV above r²SCAN's, whose gap is 1.86 eV with the supercell's settings. These values leave out spin–orbit coupling, which hardly changes the ground state's gap. Unless it is said below, a deep level stays put while those edges move, so its depth changes by that edge's shift.", "It isn't known whether the defect can turn negative.", "At a charge of +2, with one unpaired electron and 78% of the atoms' spin on three N and one Sb, its nearest Ga (at first 1.95 Å away) moves about 0.45 Å outwards, its nearest Sb (at first 1.98 Å away) moves about 0.05 Å outwards, and its 2 nearest Mg (at first 2.06 Å away) move about 0.25 Å outwards. At a charge of +1, its nearest Ga (at first 1.95 Å away) moves about 0.3 Å outwards, its nearest Sb (at first 1.98 Å away) moves about 0.15 Å inwards, and its 2 nearest Mg (at first 2.06 Å away) move about 0.15 Å outwards. At a charge of 0 the defect has the localised electron. 25% of its orbital is on one Ga, with 15% on one Sb and 28% in all on three N, up to 5.1 Å away. The Ga's 3 bonds to N, of 1.90 Å, lengthen by 0.08 Å. The Ga moves 0.32 Å relative to those neighbours.", "By these energies the crystal can't form from N₂ at 1000 K and 1 bar (−1.03 eV for N), so the growth that needs the least of that gas is taken, whether or not it is the best.", "At a charge of +2 the defect can capture an electron from the conduction-band bottom, which frees 2.48 eV. The atoms then move, by 2.7 amu^½ Å in mass-weighted distance, and give 0.64 eV to phonons, so the emission peaks at 1.83 eV. Of that relaxation, 0.15 eV is the correction for the cell's size, mostly for the ions' polarisation beyond it. The motion and its forces are only those within the cell. By the forces that set off that motion, the phonons' mean energy is 49 meV, and so the Huang–Rhys factor is 13. That makes the band 0.42 eV wide at half its height in the cold, and 0.49 eV at 300 K. The two states' parabolas cross 1.3 eV up, which is the classical barrier to capture without light. Any error in HSE06's gap passes into these energies. Stiff modes rule the phonons' mean energy, so the Huang–Rhys factor is a lower bound. In our tests in GaN, this method's emission peaks were 0.15 to 0.9 eV too low.", "No run was made at a negative charge, since the search stops where PBEsol shows no level of the defect's own for more electrons, so such a state isn't ruled out. That near the valence-band top, and at so high a charge, (+2/+1) may not lie in the gap at all, given the error of the correction for the cell's size.", "At a charge of 0 the electron is loosely trapped. In our tests such ones came out up to 1.1 eV deeper than in HSE06, so that charge's energy and levels aren't settled.", "These numbers aren't settled, and are only for information. With the Fermi level at the valence-band top, the formation energy came out at 2.19 eV at a charge of 0. A localised carrier's energy is from an orbital of the distorted cell without it, and moves with its band edge from r²SCAN to HSE06. Counted from the valence-band top, the runs put the level (+1/0) at 2.54 eV.", "With the Fermi level less than 0.35 eV above the valence-band top its energy is below zero, so it would form until it had pushed the Fermi level back.", "The level (+2/+1) lies inside r²SCAN's own valence band, and would leave the gap if it moved with that edge to HSE06's. By this method, the last hole at a charge of +2 is bound hardly more deeply, if at all, than one that traps itself in the perfect crystal, which gains perhaps 0.15 eV with its self-interaction avoided. So it may belong or pass to the host, and that charge may not be stable. HSE06 often makes so wide a gap too narrow, by a few tenths of an eV or, in the widest, by over 2 eV, so levels may lie further from one edge or both than is given, and one just inside the true gap may be missed. The edges' error also passes into the formation energies of charged states, and of those with a shallow or localised carrier."]}, "run_times": {"this_property": ["Our DFT code, r²SCAN single point (16 atoms, 48 k-points): 5 s on 4 vCPUs (AMD EPYC 9R45).", "Our DFT code, HSE06 single point with band energies (16 atoms, 54 k-points, bands at 2 k-points): 60 s on 16 vCPUs (AMD EPYC).", "Our DFT code, r²SCAN single point with band energies (16 atoms, 108 k-points, bands at 4 k-points): 16 s on 4 vCPUs (AMD EPYC).", "Our DFT code, r²SCAN DFPT Γ-point phonons, permittivity and Born charges with their ground state (16 atoms, 72 k-points, 336-point k-mesh for the density and further k-points of its own for the field's response): 1.8 min on 16 vCPUs (AMD EPYC).", "pydefect, finite-size charge corrections, 15 runs: 1 to 3 s each on 4 vCPUs (AMD EPYC), summing to 32 s.", "Its runs, timed or not, include those on the perfect crystal, and any on an element, but not those behind its hull of competing phases."]}}